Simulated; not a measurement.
{"formula": "Rb3CeNp2S6", "space_group": "C2/m", "property": "relaxed structure and formation energy", "method": {"name": "r²SCAN+rVV10", "program": "dft", "known_error": "On compounds of Pa to Cm in our tests, with or without rVV10, it missed over 50 measured formation enthalpies by 0.07 to 0.08 eV per atom and 147 volumes by 2.2% on average."}, "notes": ["A learned potential took the relaxation's first steps, and DFT finished it. No distortion of lower symmetry was looked for, except any that an order of spins or orbitals brings, so the crystal may be unstable against one.", "The hull is built from a list of measured and predicted phases of these elements, in the same method. Most of those were relaxed by a learned potential and then loosely by DFT, which in a few left the potential's cell as it was.", "In our tests the cohesive energies of Th to Cm missed by up to 1 eV per atom.", "A label such as Rb1 counts that element's sites, in the structure's order.", "The formation energy is relative to bcc Rb, fcc Ce, α-Np and orthorhombic S₈.", "Our list of phases has no other structure of this formula, so none was compared.", "r²SCAN leaves the 4f electron of trivalent Ce at the Fermi level, which can make an insulator a metal. A partly filled 4f shell has several states in r²SCAN, and a calculation can end in one that is up to 0.1 eV per atom above the lowest.", "A partly filled 5f shell has several states in r²SCAN, and a calculation can end in one that is up to 0.1 eV per atom above the lowest, with another gap and another ranking of the magnetic orders.", "The moments on neptunium are the spins alone, without the orbital moment, which opposes the spin and is usually as large or larger. The real moments on neptunium, and their order, may be quite different, or they may vanish.", "Neptunium has no stable isotope, so this crystal is radioactive.", "r²SCAN+rVV10 can choose the wrong magnetic order, or give one to a crystal that really has none.", "The moment on Ce is the spin alone, without the orbital moment, which opposes the spin and is usually larger."], "caution": "Some of these results are doubtful; see the notes after them.", "structure": {"cell": {"a": 7.265, "b": 12.584, "c": 7.97, "beta": 107.69}, "sites": [["Rb", "2a", 0, 0, 0], ["Rb", "4g", 0, 0.3344, 0], ["Ce", "2d", 0, 0.5, 0.5], ["Np", "4h", 0, 0.1668, 0.5], ["S", "4i", 0.2286, 0, 0.6972], ["S", "8j", 0.2345, 0.3314, 0.6976]], "relaxed_in": "r²SCAN+rVV10", "before_relaxation": {"source": "a calculated one from the Alexandria database", "space_group": "C2/m", "cell": {"a": 7.196, "b": 12.463, "c": 8.056, "beta": 107.33}, "sites": [["Rb", "2a", 0, 0, 0], ["Rb", "4g", 0, 0.3342, 0], ["Ce", "2d", 0, 0.5, 0.5], ["Np", "4h", 0, 0.1667, 0.5], ["S", "4i", 0.2246, 0, 0.6923], ["S", "8j", 0.234, 0.3303, 0.6926]]}}, "values": {"formation_energy_eV_per_atom": -1.996, "energy_above_hull_meV_per_atom": 0, "cohesive_energy_eV_per_atom": 4.92, "band_gap_eV": 0.57, "gap_is_direct": true, "least_direct_gap_eV": 0.57, "density_g_per_cm3": 5.09, "volume_Å3_per_atom": 28.92, "magnetic_order": "ferromagnetic", "kind_of_order_is_decided_in_this_method": false, "net_moment_μB_per_formula_unit": 9.0, "dimensions_of_bonding": 3, "is_polar": false, "nearest_neighbours_Å": {"Np–S": 2.84, "Ce–S": 2.87, "Rb–S": 3.32}, "neighbours": {"Rb1": "6 S (2 at 3.32 and 4 at 3.35 Å) [RbS₆ octahedron, angles 77 to 103°]", "Rb2": "6 S (2 at 3.33, 2 at 3.34 and 2 at 3.35 Å) [RbS₆ octahedron, angles 77 to 103°]", "Ce": "6 S at 2.87 Å [CeS₆ octahedron, angles 85 to 95°]", "Np": "6 S at 2.84 Å [NpS₆ octahedron, angles 85 to 95°]", "S1": "2 Np at 2.84 Å, 1 Ce at 2.87 Å and 3 Rb (1 at 3.32 and 2 at 3.34 Å)", "S2": "2 Np at 2.84 Å, 1 Ce at 2.87 Å and 3 Rb (1 at 3.33 and 2 at 3.35 Å)"}, "lowest_mixture_of_other_formulas": [{"formula": "RbNpS2", "space_group": "R-3m", "share_of_atoms": 0.667, "formation_energy_eV_per_atom": -1.922, "structure_is_from": "Alexandria"}, {"formula": "RbCeS2", "space_group": "R-3m", "share_of_atoms": 0.333, "formation_energy_eV_per_atom": -2.128, "structure_is_from": "the Materials Project"}], "energy_above_that_mixture_meV_per_atom": -5}, "notes_on_the_results": {"notes": ["Through its 6 S, Ce shares edges with 6 Np. Through its 6 S, Np shares edges with 3 Ce and 3 Np. That count leaves out Rb.", "The magnetic order is undecided, since an order that lay near or below parallel spins in rougher runs has no final run on this structure.", "The band gap is direct, at the zone-boundary point k = (0.5, 0.5, −0.5). Both edges of the gap belong to the majority spin. The valence bands are as high at a point near k = (0.64, 0, −0.26), to within 0.01 eV. r²SCAN puts the filled 5f levels of neptunium too high and the empty ones too low, so the real gap may be much wider than r²SCAN's. Here k is in the reciprocal axes of the conventional cell.", "Its bands and formation energy have no values with spin–orbit coupling, since the further runs for that didn't find the crystal's gap again, even without the coupling. In r²SCAN+rVV10 their gaps are 0.25 eV with it and 0.39 eV without it, on their own k-mesh."]}, "run_times": {"relaxation_and_ground_state": ["The learned potential PET-OMat, first guess at the structure, which DFT may not use (12 atoms): 10 s on 4 vCPUs (AMD EPYC).", "r²SCAN+rVV10 single point, 6 runs (12 atoms, spin-polarised): from 2.0 min (36 k-points, light settings) to 8.9 min (40 k-points, light settings) on 4 vCPUs (Intel Xeon), summing to 29 min.", "r²SCAN+rVV10 single point, 23 runs (spin-polarised): from 39 s (24 atoms, 18 k-points, light settings) to 56 min (24 atoms, 75 k-points) on 16 vCPUs, summing to 4.6 h.", "r²SCAN+rVV10 single point (24 atoms, 75 k-points, spin-polarised): 38 min on 32 vCPUs (Intel Xeon).", "r²SCAN+rVV10 relaxation (12 atoms, 63 k-points, spin-polarised, 6 steps): 4.3 min on 16 vCPUs (Intel Xeon).", "r²SCAN+rVV10 relaxation, 4 runs (24 atoms, spin-polarised): from 20 min (75 k-points, 5 steps) to 45 min (32 k-points, 6 steps) on 32 vCPUs, summing to 2.1 h.", "r²SCAN+rVV10 single point, with its SCF unconverged (24 atoms, 75 k-points, spin-polarised): 60 min on 16 vCPUs (Intel Xeon).", "r²SCAN+rVV10 relaxation, with its SCF unconverged, 4 runs (24 atoms, spin-polarised): from 2.9 min (32 k-points) to 9.7 min (75 k-points) on 16 vCPUs, summing to 21 min.", "r²SCAN+rVV10 single point with band energies, 4 runs (12 atoms, spin-polarised): from 2.2 min (108 k-points, bands at 18 k-points) to 3.8 min (36 k-points, bands at 15 k-points) on 16 vCPUs, summing to 11 min.", "r²SCAN+rVV10+SOC single point with band energies, 2 runs (12 atoms, 36 k-points): 1.8 min (bands at 15 k-points) and 16 min (with a search for the band edges over many further k-points) on 16 vCPUs.", "Together these used 196 vCPU-hours."]}}